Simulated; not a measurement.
{"formula": "ZnNi3B4O10", "space_group": "P1", "property": "band gap", "method": {"name": "HSE06, without phonons or spin–orbit coupling", "program": "dft", "known_error": "In our tests on 44 magnetic insulators of 3d metals, HSE06 missed the measured gap, mostly an edge of absorption, by 0.7 eV on average, and was usually too wide."}, "notes": ["Whether the gap is direct is judged in the zone of the magnetic cell, which is twice as large as the crystal's primitive cell and folds its bands.", "Excitations within a partly filled d shell can absorb light far below this gap.", "The remaining notes are on the crystal's structure and ground state.", "r²SCAN+U can choose the wrong magnetic order, or give one to a crystal that really has none."], "values": {"band_gap_eV": 5.31, "gap_type": "indirect, but nearly direct", "least_direct_gap_eV": 5.34, "sizes_of_the_largest_moments_within_atomic_spheres_μB": {"Ni": 1.73}}, "structure": {"cell": {"a": 3.104, "b": 6.178, "c": 9.135, "alpha": 104.26, "beta": 90.3, "gamma": 91.89}, "sites": [["Zn", "1a", -0.0001, 0.0019, 0.0042], ["Ni", "1a", 0.4613, 0.4207, 0.7079], ["Ni", "1a", 0.4926, 0.8372, 0.2565], ["Ni", "1a", 0.9731, 0.5947, 0.463], ["B", "1a", 0.0375, 0.5332, 0.0013], ["B", "1a", 0.0661, 0.0933, 0.5276], ["B", "1a", 0.3982, 0.3371, 0.1936], ["B", "1a", 0.4319, 0.8964, 0.7175], ["O", "1a", 0.1785, 0.3574, 0.0609], ["O", "1a", 0.2888, 0.0722, 0.6592], ["O", "1a", 0.4732, 0.5239, 0.3087], ["O", "1a", 0.478, 0.6918, 0.62], ["O", "1a", 0.5034, 0.9413, 0.8668], ["O", "1a", 0.5103, 0.1258, 0.186], ["O", "1a", 0.9589, 0.3081, 0.5393], ["O", "1a", 0.9648, 0.4923, 0.852], ["O", "1a", 0.9923, 0.7384, 0.1008], ["O", "1a", 0.9886, 0.9094, 0.4124]], "relaxed_in": "r²SCAN+U (U = 2.4 eV on Ni)", "starting_structure": "a calculated one from the Materials Project"}, "ground_state": {"method": "r²SCAN+U", "program": "dft", "energy_above_hull_meV_per_atom": 19, "band_gap_eV": 4.08, "magnetic_order": "antiferromagnetic"}, "run_times": {"this_property": ["HSE06 single point with band energies (36 atoms, 20 k-points, bands at 7 k-points, spin-polarised): 2.6 min on 16 vCPUs (AMD EPYC)."]}}